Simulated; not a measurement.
{"formula": "Bi3In5S12", "space_group": "C2/m", "property": "surface energy and band edges", "of": {"face": "(0 0 1)", "terminations": ["S, with S at 0.20 Å and Bi at 0.38 Å beneath it as cut", "S, with 2 S at 0.43 Å beneath it as cut"]}, "method": {"name": "r²SCAN on a slab", "program": "dft"}, "notes": ["The slab's two sides differ, so its energy and stress are their means, and any pair of numbers is in the order of the terminations.", "The slab is bare and stoichiometric. A learned potential (PET-OMat) chose its cut.", "The values leave out spin–orbit coupling.", "The remaining notes are on the crystal's structure and ground state.", "With spin–orbit coupling a gap in r²SCAN is usually too narrow, so it needn't be nearer the real one than the gap without."], "caution": "Some of these results are doubtful; see the notes after them.", "values": {"mean_surface_energy_J_per_m2": null, "ionisation_energy_eV": null, "electron_affinity_eV": null}, "structure": {"cell": {"a": 33.423, "b": 3.892, "c": 14.464, "beta": 90.36}, "sites": [["Bi", "4i", 0.1344, 0, 0.4855], ["Bi", "4i", 0.3228, 0, 0.7699], ["Bi", "4i", 0.447, 0, 0.2902], ["In", "2a", 0, 0, 0], ["In", "2c", 0, 0, 0.5], ["In", "4i", 0.0698, 0, 0.22], ["In", "4i", 0.2179, 0, 0.9161], ["In", "4i", 0.3264, 0, 0.2799], ["In", "4i", 0.4022, 0, 0.0059], ["S", "4i", 0.0057, 0, 0.3187], ["S", "4i", 0.0621, 0, 0.9013], ["S", "4i", 0.1144, 0, 0.6816], ["S", "4i", 0.1251, 0, 0.1028], ["S", "4i", 0.193, 0, 0.3482], ["S", "4i", 0.2217, 0, 0.7372], ["S", "4i", 0.2277, 0, 0.0902], ["S", "4i", 0.3185, 0, 0.4591], ["S", "4i", 0.3376, 0, 0.1016], ["S", "4i", 0.397, 0, 0.6897], ["S", "4i", 0.4472, 0, 0.4729], ["S", "4i", 0.4661, 0, 0.8947]], "relaxed_in": "r²SCAN", "starting_structure": "a calculated one from the Materials Project", "slab": {"atoms": 80, "thickness_A": 28.9, "surface_cell": {"a": 3.89, "b": 16.82, "gamma": 83.4}}}, "ground_state": {"method": "r²SCAN", "program": "dft", "energy_above_hull_meV_per_atom": 10, "magnetic_order": "none"}, "notes_on_the_results": {"notes": ["As cut, the slab has an electric field inside, from a polar cut or from charge that passes between its sides, and it wasn't relaxed. Another termination of this face needn't have one. Such a field tilts a slab's levels, and makes its energy depend on its thickness. So its figures are unreliable, and none is given as a value.", "The cut breaks 4.6 Bi–S (2.64 to 2.92 Å) and 3.1 In–S (2.61 to 2.63 Å) bonds per nm², besides 3.1 Bi–S (3.36 Å) contacts, for the two new faces together.", "The remaining notes are on the crystal's structure and ground state.", "The ground state's band edges weren't searched for again with spin–orbit coupling, so its gap with that may be too wide.", "Spin–orbit coupling narrows the gap in r²SCAN little, if at all. In our tests on such compounds of Pb, Bi or Po, that gap was typically 20 to 30% narrower than HSE06's, which may itself be too wide."], "on_the_method": {"known_error": "None applies, since it gives no value."}}, "run_times": {"this_property": ["The learned potential PET-OMat, first guess at the structure, which DFT may not use (40 atoms): 9 s on 4 vCPUs (AMD EPYC).", "The learned potential PET-OMat, screening and relaxations of candidate slabs, 4 runs (at most 128 atoms): from 98 s (1 face) to 7.9 min (12 faces) on 16 vCPUs (AMD EPYC), summing to 17 min.", "r²SCAN relaxation in a fixed cell, 6 runs (cell with vacuum): from 26 s (40 atoms, 10 k-points, 6 steps) to 2.5 min (160 atoms, 3 k-points, 9 steps) on 16 vCPUs, summing to 8.2 min.", "r²SCAN single point, 22 runs: from 17 s (40 atoms, 18 k-points) to 13 min (160 atoms, 21 k-points, cell with vacuum) on 16 vCPUs (AMD EPYC), summing to 43 min.", "r²SCAN single point (40 atoms, 4 k-points, cell with vacuum): 21 s on 4 vCPUs (AMD EPYC).", "r²SCAN single point with band energies, 4 runs: from 19 s (40 atoms, 20 k-points, bands at 1 k-point) to 3.8 min (160 atoms, 3 k-points, bands at 11 k-points, cell with vacuum) on 16 vCPUs (AMD EPYC), summing to 9.4 min.", "HSE06 single point with band energies (40 atoms, 10 k-points, bands at 4 k-points): 73 s on 32 vCPUs (AMD EPYC).", "HSE06 single point (40 atoms, 4 k-points, cell with vacuum): 8.0 min on 16 vCPUs (AMD EPYC).", "HSE06 single point (80 atoms, 2 k-points, cell with vacuum): 1.9 h on 32 vCPUs (Intel Xeon).", "HSE06 single point, unfinished (80 atoms, 5 k-points, cell with vacuum): 5.0 h on 32 vCPUs (Intel Xeon).", "Together these used 245 vCPU-hours.", "These runs were for 6 cuts of its faces together."]}}